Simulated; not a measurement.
{"formula": "CaLaAu3", "space_group": "Cmcm", "property": "relaxed structure and formation energy", "method": {"name": "r²SCAN", "program": "dft", "known_error": "On alloys and other crystals with few anions or none in our tests, it missed measured formation enthalpies by 0.05 eV per atom and volumes by 1.5% on average. Its competing phases and elements may have used any of our builds. Put on one zero, their energies agreed within 0.13 meV per atom in nine of ten, but about one magnetic run in fifty ended in another state."}, "notes": ["A learned potential took the relaxation's first steps, and DFT finished it. No distortion of lower symmetry was looked for, except any that an order of spins or orbitals brings, so the crystal may be unstable against one.", "The values with spin–orbit coupling rest on a further run, with no atom moved. All the others leave it out.", "The hull is built from a list of measured and predicted phases of these elements, in the same method. Most of those were relaxed by a learned potential and then loosely by DFT, which in a few left the potential's cell as it was.", "In our tests the cohesive energies of 22 transition metals missed by 0.4 eV per atom on average, and a compound carries its elements' errors in proportion.", "The states at the Fermi level are averaged over about 0.1 eV.", "A label such as Au1 counts that element's sites, in the structure's order.", "The formation energy is relative to fcc Ca, double hcp La and fcc Au.", "Our list of phases has no other structure of this formula, so none was compared."], "values": {"formation_energy_eV_per_atom": -0.853, "energy_above_hull_meV_per_atom": 19, "cohesive_energy_eV_per_atom": 4.11, "band_gap_eV": 0.0, "states_at_fermi_level_per_eV_per_atom": 0.66, "unenhanced_sommerfeld_coefficient_mJ_per_K2_per_mol_of_atoms": 1.55, "density_g_per_cm3": 10.32, "volume_Å3_per_atom": 24.76, "magnetic_order": "none", "formation_energy_with_spin_orbit_eV_per_atom": -0.862, "band_gap_with_spin_orbit_eV": 0.0, "states_at_fermi_level_with_spin_orbit_per_eV_per_atom": 0.68, "dimensions_of_bonding": 3, "is_polar": false, "nearest_neighbours_Å": {"Au–Au": 2.73, "Ca–Au": 3.05, "La–Au": 3.25}, "neighbours": {"Ca": "7 Au (4 at 3.05, 2 at 3.08 and 1 at 3.14 Å) and 6 Ca at 3.83 Å", "La": "12 Au at 3.25 to 3.67 Å and 2 La at 3.83 Å", "Au1": "2 Au at 2.83 Å, 5 Ca (4 at 3.05 and 1 at 3.14 Å) and 2 La at 3.67 Å", "Au2": "3 Au (2 at 2.73 and 1 at 2.76 Å) and 6 La (4 at 3.25 and 2 at 3.44 Å)", "Au3": "3 Au (1 at 2.76 and 2 at 2.83 Å), 2 Ca at 3.08 Å and 4 La at 3.29 Å"}, "lowest_mixture_of_other_formulas": [{"formula": "LaAu2", "space_group": "P6/mmm", "share_of_atoms": 0.6, "formation_energy_eV_per_atom": -0.885, "structure_is_by_analogy": true}, {"formula": "CaAu", "space_group": "P2_1/m", "share_of_atoms": 0.4, "formation_energy_eV_per_atom": -0.853, "structure_is_by_analogy": true}], "energy_above_that_mixture_meV_per_atom": 19}, "structure": {"cell": {"a": 3.829, "b": 28.59, "c": 4.524}, "sites": [["Ca", "4c", 0, 0.2075, 0.25], ["La", "4c", 0, 0.9267, 0.25], ["Au", "4c", 0, 0.3173, 0.25], ["Au", "4c", 0, 0.5266, 0.25], ["Au", "4c", 0, 0.6231, 0.25]], "relaxed_in": "r²SCAN", "before_relaxation": {"source": "a calculated one from the Alexandria database", "space_group": "Cmcm", "cell": {"a": 3.782, "b": 28.475, "c": 4.66}, "sites": [["Ca", "4c", 0, 0.2078, 0.25], ["La", "4c", 0, 0.9265, 0.25], ["Au", "4c", 0, 0.3181, 0.25], ["Au", "4c", 0, 0.5256, 0.25], ["Au", "4c", 0, 0.6228, 0.25]]}}, "notes_on_the_results": {"notes": ["The relaxed crystal is itself among the listed phases, one from Alexandria.", "No lower state came from starting with parallel or opposed spins."]}, "run_times": {"relaxation_and_ground_state": ["The learned potential PET-MAD, first guess at the structure, which DFT may not use (10 atoms): 17 s on 4 vCPUs (AMD EPYC).", "r²SCAN single point, 9 runs (10 atoms): from 10 s (140 k-points, light settings) to 31 s (140 k-points, spin-polarised, light settings) on 4 vCPUs (AMD EPYC), summing to 2.6 min.", "r²SCAN single point, 5 runs: from 8 s (10 atoms, 495 k-points) to 30 s (20 atoms, 100 k-points, spin-polarised, light settings) on 16 vCPUs (AMD EPYC), summing to 1.9 min.", "r²SCAN relaxation, 2 runs (10 atoms): 17 s (160 k-points, 7 steps) and 23 s (495 k-points, 6 steps) on 16 vCPUs (AMD EPYC).", "r²SCAN single point with band energies (10 atoms, 200 k-points, bands at 179 k-points): 23 s on 16 vCPUs (AMD EPYC).", "r²SCAN single point with density of states (10 atoms, 100 k-points, 800-point k-mesh for the density of states): 16 s on 16 vCPUs (AMD EPYC).", "r²SCAN+SOC single point with density of states (10 atoms, 100 k-points, 800-point k-mesh for the density of states): 42 s on 16 vCPUs (AMD EPYC).", "Together these used 75 vCPU-minutes."]}}